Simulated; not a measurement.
{"formula": "Ag(IO3)2", "space_group": "P2_1", "property": "relaxed structure and formation energy", "method": {"name": "r²SCAN", "program": "our DFT code", "known_error": "On oxides and halides in our tests, it missed measured formation enthalpies by 0.07 eV per atom and volumes by 1% on average. Its competing phases and elements may have used any of our builds. Put on one zero, their energies agreed within 0.13 meV per atom in nine of ten, but about one magnetic run in fifty ended in another state."}, "notes": ["A learned potential took the relaxation's first steps, and DFT finished it. No distortion of lower symmetry was looked for, except any that an order of spins or orbitals brings, so the crystal may be unstable against one.", "The values with spin–orbit coupling rest on a further run, with no atom moved and the spins started along c. All the others leave it out. In our tests on six compounds, our DFT code and VASP differed by 0.01 eV per atom on average in the coupling's effect on the formation energy.", "The hull is built from a list of measured and predicted phases of these elements, in the same method. Most of those were relaxed by a learned potential and then loosely by DFT, which in a few left the potential's cell as it was.", "In our tests the cohesive energies of 22 transition metals missed by 0.4 eV per atom on average, and a compound carries its elements' errors in proportion.", "A label such as I1 counts that element's sites, in the structure's order.", "The formation energy is relative to fcc Ag, solid I₂ and O₂ molecules.", "Its gap is called direct or indirect in the zone of the magnetic cell, which is twice as large as the crystal's primitive cell and folds its bands.", "r²SCAN can choose the wrong magnetic order, or give one to a crystal that really has none."], "caution": "Some of these results are doubtful; see the notes after them.", "structure": {"cell": {"a": 5.91, "b": 4.908, "c": 9.898, "beta": 97.13}, "sites": [["Ag", "2a", 0.2228, 0, 0.2443], ["I", "2a", 0.2634, 0.5984, 0.5719], ["I", "2a", 0.2623, 0.0809, 0.9049], ["O", "2a", 0.0255, 0.8037, 0.6089], ["O", "2a", 0.1122, 0.3223, 0.7816], ["O", "2a", 0.1488, 0.2169, 0.0553], ["O", "2a", 0.354, 0.7984, 0.4313], ["O", "2a", 0.4638, 0.7461, 0.0833], ["O", "2a", 0.473, 0.7439, 0.7057]], "relaxed_in": "r²SCAN", "before_relaxation": {"source": "a guess, made by putting other elements into another crystal's structure, and relaxing or resizing it with learned potentials", "space_group": "P2_1", "cell": {"a": 5.811, "b": 5.209, "c": 9.63, "beta": 97.07}, "sites": [["Ag", "2a", 0.2156, 0, 0.2427], ["I", "2a", 0.266, 0.6023, 0.5686], ["I", "2a", 0.2673, 0.0868, 0.8998], ["O", "2a", 0.0269, 0.8032, 0.6087], ["O", "2a", 0.1194, 0.3213, 0.771], ["O", "2a", 0.1328, 0.2087, 0.0513], ["O", "2a", 0.3648, 0.7957, 0.4245], ["O", "2a", 0.4501, 0.7392, 0.0742], ["O", "2a", 0.4826, 0.7352, 0.7083]]}}, "values": {"formation_energy_eV_per_atom": -0.243, "energy_above_hull_meV_per_atom": 24, "cohesive_energy_eV_per_atom": 2.74, "band_gap_eV": 0.71, "gap_is_direct": true, "least_direct_gap_eV": 0.71, "density_g_per_cm3": 5.34, "volume_Å3_per_atom": 15.83, "magnetic_order": "antiferromagnetic", "kind_of_order_is_decided_in_this_method": true, "net_moment_μB_per_formula_unit": 0.0, "formation_energy_with_spin_orbit_eV_per_atom": -0.23, "band_gap_with_spin_orbit_eV": 0.69, "dimensions_of_bonding": 3, "is_polar": true, "nearest_neighbours_Å": {"I–O": 1.8, "Ag–O": 2.15}, "neighbours": {"Ag": "6 O (4 at 2.15 to 2.17 and 2 at 2.59 to 2.65 Å) [AgO₆ octahedron, uneven bonds, angles 74 to 108°]", "I1 and I2": "3 O at 1.80 to 1.85 Å [IO₃ trigonal pyramid]", "O1 and O5": "1 I at 1.80 Å and 1 Ag at 2.59 to 2.65 Å (I–O–Ag 107 to 137°)", "O2, O3, O4 and O6": "1 I at 1.83 to 1.85 Å and 1 Ag at 2.15 to 2.17 Å (I–O–Ag 115 to 142°)"}, "lowest_mixture_of_other_formulas": [{"formula": "AgI3O8", "space_group": "I-4", "share_of_atoms": 0.667, "formation_energy_eV_per_atom": -0.266, "structure_is_from": "the Materials Project"}, {"formula": "AgIO3", "space_group": "Pbca", "share_of_atoms": 0.278, "formation_energy_eV_per_atom": -0.319, "structure_is_from": "the Materials Project"}, {"formula": "O2", "space_group": "C2/m", "share_of_atoms": 0.056, "formation_energy_eV_per_atom": -0.028, "structure_is_from": "the Materials Project"}], "energy_above_that_mixture_meV_per_atom": 24}, "notes_on_the_results": {"notes": ["Through its 6 O, Ag shares corners with 6 I. Through its 3 O, each I shares corners with 3 Ag.", "Another structure of this formula, one built by analogy with a form of CuI₂O₆, in space group P2_1/m, lies 3 meV per atom above the crystal, which counts as a tie, and has nearly the same volume.", "Without a U, the gap in r²SCAN of a compound with moments on an open d shell can be several times too narrow."]}, "run_times": {"relaxation_and_ground_state": ["The learned potential PET-MAD, first guess at the structure, which DFT may not use (18 atoms): 20 s on 4 vCPUs (AMD EPYC).", "Our DFT code, r²SCAN single point, 2 runs (18 atoms): 23 s (60 k-points, light settings) and 42 s (36 k-points, spin-polarised) on 4 vCPUs (Intel Xeon).", "Our DFT code, r²SCAN single point, 15 runs (spin-polarised): from 8 s (18 atoms, 72 k-points, light settings) to 51 s (18 atoms, 192 k-points) on 16 vCPUs, summing to 7.0 min.", "Our DFT code, r²SCAN relaxation, 3 runs (spin-polarised): from 34 s (18 atoms, 60 k-points, 9 steps) to 61 s (18 atoms, 144 k-points, 2 steps) on 16 vCPUs (Intel Xeon), summing to 2.4 min.", "Our DFT code, r²SCAN single point with band energies, 4 runs (36 atoms, spin-polarised): from 52 s (24 k-points, bands at 12 k-points) to 3.1 min (72 k-points, bands at 101 k-points) on 16 vCPUs (Intel Xeon), summing to 7.3 min.", "Our DFT code, r²SCAN+SOC single point with band energies (36 atoms, 24 k-points, bands at 12 k-points): 97 s on 16 vCPUs (Intel Xeon).", "Together these used 5.0 vCPU-hours."]}}